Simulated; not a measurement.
{"formula": "LiCdAsS4", "space_group": "I-4", "property": "refractive index and optical absorption", "method": {"name": "r²SCAN+rVV10 by independent particles, moved to HSE06's gap, without excitons, local fields, phonons or spin–orbit coupling", "program": "dft", "known_error": "In our tests on 54 crystals with direct gaps over 1.2 eV, it missed the refractive index measured below the gap by 3% on average, while Abbe numbers were about a quarter too high, and absorption near the edge was often only half the measured."}, "notes": ["Local fields, which are strong in a molecule or a molecular ion, would lower the index most along its bonds, and can halve the birefringence.", "The onsets share the error of HSE06's gap. In our tests on 150 semiconductors to which it gave 1 to 4 eV, HSE06 missed the measured gap by 0.3 eV on average, and was up to about 1 eV too narrow in ionic ones.", "Coordinates of k are in the reciprocal axes of the conventional cell.", "The remaining notes are on the crystal's structure and ground state.", "The gap in r²SCAN+rVV10 is typically 20 to 30% too narrow, by our tests."], "structure": {"cell": {"a": 5.996, "c": 9.309}, "sites": [["Li", "2a", 0, 0, 0], ["Cd", "2b", 0, 0, 0.5], ["As", "2c", 0, 0.5, 0.25], ["S", "8g", 0.2144, 0.2687, 0.1348]], "relaxed_in": "r²SCAN+rVV10", "starting_structure": "a calculated one from the Alexandria database"}, "values": {"refractive_index_at_long_wavelengths": 2.2, "electronic_permittivity": 4.83, "refractive_index_at_589_nm": 2.3, "refractive_index_at_589_nm_by_polarisation": {"across c": 2.33, "along c": 2.23}, "birefringence_at_long_wavelengths": 0.099, "birefringence_at_589_nm": 0.105, "abbe_number": 16, "onset_of_direct_absorption_at_1_per_μm_eV": 3.53, "onset_above_band_gap_eV": 0.31, "onset_of_direct_absorption_at_10_per_μm_eV": 3.86, "direct_absorption_at_589_nm_per_μm": 0, "efficiency_of_an_ideal_solar_cell_0.5_μm_thick_by_direct_absorption_percent": 1.1}, "ground_state": {"method": "r²SCAN+rVV10", "program": "dft", "energy_above_hull_meV_per_atom": 45, "magnetic_order": "none"}, "notes_on_the_results": {"notes": ["Every transition is moved up by 0.84 eV, which makes the least direct gap 3.45 eV, as in HSE06. The band gap in HSE06 is 3.22 eV, and without phonons nothing is absorbed between the two.", "The transition across r²SCAN+rVV10's least direct gap, at the zone-boundary point k = (0.5, 0.5, 0), is weak: its Kane energy 2|p|²/m is 0.14 eV, as a mean over polarisations (0.21 across c and 0.00 along c). The first transition at that point whose mean Kane energy is 1 eV or more lies 1.94 eV higher.", "The polarisations' onsets lie close together: their spread, from where one reaches 1 per μm to where all do, is 0.07 eV.", "Up to 10 eV, the mean ε₂, smoothed by 0.1 eV, has peaks of 8.2 at 6.3 eV, 6.7 at 7.5 eV and 5.9 at 8.7 eV."]}, "run_times": {"this_property": ["HSE06 single point with band energies (7 atoms, 4×4×4 k-mesh, bands at 1 k-point): 15 s on 16 vCPUs (Intel Xeon).", "r²SCAN+rVV10 single point with independent-particle optics (7 atoms, 5×5×5 k-mesh, 63 bands, k·p interpolation between the k-points): 39 s on 4 vCPUs (Intel Xeon).", "r²SCAN+rVV10 single point with independent-particle optics (7 atoms, 5×5×5 k-mesh, 1 k-point for the optics, 15 empty bands): 34 s on 4 vCPUs (Intel Xeon).", "Together these used 8.9 vCPU-minutes."]}}